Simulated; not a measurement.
{"formula": "LaVO4", "space_group": "P2_1/c", "property": "relaxed structure and ground state", "method": {"name": "r²SCANh", "program": "dft", "in_general": "The crystal is relaxed with density functional theory in a plane-wave PAW code, using r²SCANh, a hybrid of r²SCAN with a tenth of exact exchange, with spin. DFT starts from a learned potential's guess (PET-MAD or PET-OMat) where that lies near the starting structure, and from the starting structure too where the guess goes far. A few collinear magnetic orders are tried wherever a moment survives, and the relaxation keeps the starting symmetry unless such an order lowers it. All this is at 0 K, for perfectly ordered crystals, without zero-point energy, spin–orbit coupling, a Hubbard U or long-range dispersion forces. Here r²SCAN relaxes each crystal first and searches its magnetic orders. r²SCANh then relaxes it again on a coarser k-mesh, and its energy is corrected to the usual mesh by the change that r²SCAN shows between the two. That leaves an error of about 2 meV per atom in an insulator, and up to 20 in a metal. Where both functionals give a crystal no moments and a gap of over 0.15 eV, and r²SCAN shows that the coarser mesh displaces its structure, that is corrected in the same way."}, "values": {"volume_Å3_per_atom": 13.85, "density_g_per_cm3": 5.07, "band_gap_eV": 4.91, "least_direct_gap_eV": 5.0, "magnetic_order": "none"}, "structure": {"cell": {"a": 6.712, "b": 7.276, "c": 8.387, "beta": 125.73}, "sites": [["La", "4e", 0.1761, 0.1563, 0.2783], ["V", "4e", 0.3135, 0.6647, 0.1988], ["O", "4e", 0.1118, 0.6568, 0.6142], ["O", "4e", 0.1816, 0.0014, 0.7537], ["O", "4e", 0.3422, 0.6053, 0.0187], ["O", "4e", 0.3922, 0.2199, 0.1187]], "relaxed_in": "r²SCANh", "starting_structure": "a measured one from the Crystallography Open Database", "before_relaxation": {"space_group": "P2_1/c", "cell": {"a": 6.725, "b": 7.283, "c": 8.399, "beta": 125.8}, "sites": [["La", "4e", 0.1726, 0.1572, 0.2762], ["V", "4e", 0.3143, 0.6648, 0.1992], ["O", "4e", 0.1102, 0.6564, 0.6143], ["O", "4e", 0.1829, 0.0021, 0.7554], ["O", "4e", 0.3413, 0.605, 0.0171], ["O", "4e", 0.3902, 0.2205, 0.1179]]}}, "measured": ["Measured at an unlisted temperature: a = 6.725 Å, b = 7.283 Å, c = 8.399 Å and β = 125.80° (Journal of Applied Crystallography, 2010; COD 2300278). The relaxed volume is 0.3% smaller. In the measured cell, the relaxed fractional coordinates put every atom within 0.03 Å of its measured place."], "notes_on_the_results": {"notes": ["Relaxed LaVO₄: space group P2_1/c, 24 atoms in the primitive cell, 13.85 Å³ per atom, 5.07 g/cm³", "Neighbours: La has 9 O at 2.50 to 2.90 Å [1 more O at 3.35 Å]. V has 4 O (1 at 1.69, 2 at 1.70 and 1 at 1.71 Å) [VO₄ tetrahedron, angles 101 to 116°]. O1 has 1 V at 1.70 Å and 3 La (1 at 2.56, 1 at 2.67 and 1 at 2.90 Å). O2 has 1 V at 1.71 Å and 2 La at 2.50 and 2.53 Å. O3 has 1 V at 1.69 Å and 2 La at 2.51 and 2.66 Å. O4 has 1 V at 1.70 Å and 2 La at 2.50 and 2.53 Å. The shortest La–V distance is 3.32 Å.", "Formation energy: −3.301 eV per atom, from double hcp La (space group P6_3/mmc), bcc V (space group Im-3m) and O₂ molecules.", "Magnetism: no moments.", "r²SCAN had relaxed the crystal to 13.93 Å³ per atom.", "Band gap (r²SCANh): 4.91 eV, indirect, from the zone-boundary point k = (0.5, 0, 0) to a point near k = (0.49, 0.36, 0). The least direct gap is 5.00 eV, at a point near k = (0.37, 0.17, 0.13). On this structure r²SCAN's gap is 4.01 eV, and its least direct gap is 4.10 eV. Here k is in the reciprocal axes of the conventional cell."]}, "run_times": {"this_calculation": ["The learned potential PET-OMat, first guess at the structure, which DFT may not use (24 atoms): 13 s on 4 vCPUs (AMD EPYC).", "r²SCAN single point, 3 runs (24 atoms): from 12 s (36 k-points, spin-polarised) to 14 s (126 k-points) on 16 vCPUs (AMD EPYC), summing to 38 s.", "r²SCAN single point (24 atoms, 12 k-points): 8 s on 4 vCPUs (AMD EPYC).", "r²SCAN relaxation (24 atoms, 36 k-points, 6 steps): 10 s on 16 vCPUs (AMD EPYC).", "r²SCANh relaxation (24 atoms, 12 k-points, 5 steps): 40 s on 16 vCPUs (AMD EPYC).", "r²SCAN single point with band energies, 2 runs (24 atoms, 36 k-points): 10 s (bands at 90 k-points) and 24 s (bands at 46 k-points) on 16 vCPUs (AMD EPYC).", "r²SCANh single point with band energies (24 atoms, 20 k-points, bands at 3 k-points): 18 s on 16 vCPUs (AMD EPYC).", "Together these used 39 vCPU-minutes."]}}